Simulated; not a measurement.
{"film": "amorphous InGaZnO₄ of low density (5.53 g/cm³)", "defect": "an oxygen vacancy", "series": "Oxygen vacancies in amorphous InGaZnO₄ of low density (5.53 g/cm³), from site to site", "method": "Plane-wave PAW DFT in our DFT code, at the one k-point (¼, ¼, ¼) and at the film's own fixed lattice. r²SCAN found the structures, with the middle of a smooth cutoff at 330 eV in the searches and then at 540 eV. HSE06, DD-PBE0 and HISS are single points at those structures, at 510 eV. DD-PBE0 has 1/ε∞ = 0.292 of exact exchange, by the film's calculated ε∞, and HISS is a double range-separated hybrid. An even number of electrons was relaxed without spin, and then tested for a lower magnetic state in r²SCAN, but in the hybrids only at saddles with a narrow gap. \"HSE06, relaxed\" is no single point, but has each structure converged again in HSE06. At each charge DFT relaxed starting structures about the site, and for a full shell that stayed there a learned potential proposed more. The lowest form at the site was taken, which needn't be the lowest in the cell. Where hops were searched, it then settled, step by step, into any lower minimum that it reaches with its electrons kept, either over less than 0.2 eV or, if that minimum is no hop away, by a way no higher than its lowest hop. Values are for the settled form unless they say otherwise. A vacancy lies at that O site of the perfect film which is left over when all O are matched to those by the least movement, so it can move while trapped electrons stay on some of the same metals. An ionised one often settles at another site, and its main level then includes that move. Annealing, which wasn't done, would let an ionised one find lower sites and the glass close up further about it, and so raise its levels. A formation energy has the Fermi level at the conduction edge, counts O from ½O₂ and H from ½H₂ at rest, and has Kumagai and Oba's correction for a charge's images. A level (q/q′) is the Fermi level at which those charges tie. Levels are counted from the same method's conduction edge in the perfect cell, with its atoms at rest, so a negative one is in the gap and a positive one in the band. That edge is at Γ, from a 2×2×2 mesh. Electrons that spread over more than a quarter of the atoms are the band's, and give no value. Atoms' shares and charges, lengths and harmonic wavenumbers are r²SCAN's. A free energy adds the ideal gas and three modes for each atom that comes or goes, and no other change in the film's vibrations or edges. To see whether the glass itself had relaxed, each full shell's form was undone, with any missing O put back in the best of up to 25 holes. A form one hop away wasn't, and may include such a gain. It's the end of one of the lowest few hops, and others may end lower. In, Ga and Zn count as bonded to O within 2.65, 2.35 and 2.5 Å, and to H within 2.45, 2.2 and 2.25. A bond to O is broken or made if it passes that by 0.15 Å on both sides. Coordinates are in Å from the O, the vacant site, the H or the middle of two H.", "film's_making": "The film is modelled by 8 cubic, periodic and stoichiometric cells of 168 atoms, with no surface and no hydrogen of their own. A learned potential cooled each from a melt, at 10 K/ps from 1,900 to 700 K, in a swollen box that it then released, which left it less dense, with wider voids. r²SCAN relaxed the cells to zero pressure, though a cube keeps a shear stress of about 1 GPa, and aged them: it put a vacancy (neutral, and +2) or a proton at each O, or a hydride beside each metal atom, relaxed, undid that and relaxed again, and kept any form that was over 0.04 eV lower with no O–O or metal–metal bond. A wider search can still find lower ones. A sputtered or ALD film isn't made so, and its structure may differ.", "known_errors": "At 34 sites r²SCAN's search was repeated with twice the effort and another seed. Of their 60 forms, 49 kept their energy within 0.05 eV. Seven came out lower, by up to 0.4 eV (about 30% of r²SCAN's gap), and four higher, by up to 0.75. Forms in five compositions were relaxed again in cells eight times as large, in r²SCAN at the lower cutoff and with no new search. Some bare vacancies then gave their electrons to the band, and fell by 0.4 to 1.5 eV (30% of r²SCAN's gap or more), so the small cell can hold forms that a film wouldn't. They were all three neutral ones whose filled level lay within 0.3 eV of the conduction edge, three of 13 from there to 0.7, and seven of nine at +1 within 0.6, but none of 13 deeper forms. With electrons kept at the defect, 39 levels moved by 0.05 eV (root mean square; 4% of that gap), and 81 formation energies by 0.06, but 20 others, in which more than five atoms move over 0.5 Å, by 0.18 (15%). At the same structures, 16 r²SCAN levels differed in VASP by 0.04 eV, and 40 formation energies by 0.07 (root mean squares; 3 and 5% of the gap). From each method's conduction edge, 29 levels lay on average 0.57 eV higher in r²SCAN than in the RPA with G₀W₀'s edge, and 0.40 higher in HSE06 (19 and 14% of G₀W₀'s gap). DD-PBE0's and HISS's differed from the RPA's by 2 and 5% of it (root mean squares), though their gaps are 17% wider. Where the ionised vacancy barely stays at its site, how far it settles depends on the search. ", "lab_check": "We found no measured thermodynamic level or formation energy of this defect in an amorphous film, so those and their trends with composition are unchecked. In crystalline ZnO, each method makes the vacancy deep, with no stable +1 charge, as is observed. Its filled level's depth there was 32% (1.0 eV) less than its absorption peak's energy in HSE06, which misses our bar of 0.8 eV, and 9 to 11% less in DD-PBE0 and HISS. With no bar set, 53 neutral vacancies' filled levels in amorphous InGaZnO₄ were compared with the mean optical depths of states in two sorts of transistor, which were put down to vacancies only by comparison with DFT. On average HSE06's were 17 and 31% too shallow, DD-PBE0's 36 and 13% too deep, and HISS's within 15%. HSE06's gap of amorphous InGaZnO₄ is 21% under measured ones, and DD-PBE0's and HISS's are 8 to 9% over.", "cell": {"atoms": "In24 Ga24 Zn24 O96", "side_Å": 13.19, "film's_density_g/cm³": 5.53}, "site": "cell 8, site 127 (In4), an O that was chosen at random, apart from its cell's others", "that_O_in_the_perfect_film": {"its_metals_(and_how_many_O_each_has)": "In at 2.13 Å (5 O), In at 2.16 Å (5 O), In at 2.22 Å (5 O), In at 2.34 Å (6 O)", "Bader_charge_e": -1.29, "electron's_potential_energy_over_the_mean_at_O_eV": -0.01, "atoms_within_3.5_Å_xyz": "O 0.00 0.00 0.00; In 1.41 1.08 1.17; In 1.59 -0.99 -1.07; In -1.61 0.44 -1.46; In -1.56 -0.55 1.66; O 0.04 1.24 -2.49; O 0.11 0.64 2.78; O -2.77 -0.72 -0.10; O 2.89 -0.36 0.60; O 1.82 2.46 -0.48; O -0.55 -2.38 1.91; O -2.16 1.48 1.86; O 0.52 -2.05 -2.44; Ga 0.61 2.89 -1.86"}, "cell's_gap_eV": {"r²SCAN": 1.25, "HSE06": 2.37, "DD-PBE0": 3.49, "HISS": 3.29, "HSE06, relaxed": 2.42}, "calculated_static_permittivity_in_the_correction": 11.0, "charges": [{"charge": "+2", "starting_structures": "27, of which 2 went to another place or bonding", "has_settled_at_another_O_site": {"its_metals_(and_how_many_O_each_has)": "Zn at 2.01 Å (4 O), In at 2.07 Å (4 O), In at 2.11 Å (5 O)", "Bader_charge_e": -1.25, "electron's_potential_energy_over_the_mean_at_O_eV": 0.38}, "from_the_chosen_site_Å": 3.88, "film's_change": {"furthest_move": "O by 4.20 Å", "move_over_0.5_Å": "2 O, 2 In and 1 Zn", "bonds_broken": "1 In–O and 1 Zn–O", "bonds_made": "5 In–O and 1 Zn–O"}, "atoms_within_3.5_Å_xyz": "O 1.99 1.78 0.18; Zn 0.69 2.40 -1.20; In 1.74 -2.28 0.07; O 0.27 -2.59 1.47; O 2.79 -0.82 -0.97; Zn -1.70 -2.37 1.33; In -0.89 0.38 3.17; O -2.22 -0.91 2.39; O -0.52 2.32 2.53; O -2.77 1.75 -1.15", "formation_energy_eV": {"r²SCAN": 3.08, "HSE06": 3.25, "DD-PBE0": 4.16, "HISS": 4.12, "HSE06, relaxed": 3.31}, "of_which_the_images'_correction_in_r²SCAN_eV": 0.44, "formation_energy_at_the_chosen_site,_before_it_settles_eV": {"r²SCAN": 4.44, "HSE06": 4.62, "DD-PBE0": 5.61, "HISS": 5.66, "HSE06, relaxed": 4.66}}, {"charge": "+1", "starting_structures": "4", "trapped_electrons": {"of_the_highest_filled_level": "In with 4 O has 17% (and gains 0.32 e), In with 4 O has 16% (and gains 0.27 e)", "closest_of_those_metals": "In–In at 3.04 Å, against 3.06 in the perfect film"}, "film's_change": {"furthest_move": "In by 0.32 Å"}, "trapped_electrons'_Kohn–Sham_level_eV": {"r²SCAN": -0.79, "HSE06": -1.34, "DD-PBE0": -2.29, "HISS": -1.84, "HSE06, relaxed": -1.34}, "formation_energy_eV": {"r²SCAN": 4.07, "HSE06": 4.07, "DD-PBE0": 4.62, "HISS": 4.83, "HSE06, relaxed": 4.1}, "of_which_the_images'_correction_in_r²SCAN_eV": 0.14}, {"charge": "0", "starting_structures": "34", "trapped_electrons": {"of_the_highest_filled_level": "In with 4 O has 17% (and gains 0.52 e), In with 4 O has 16% (and gains 0.52 e)", "closest_of_those_metals": "In–In at 2.76 Å, against 3.06 in the perfect film"}, "film's_change": {"furthest_move": "O by 0.30 Å"}, "atoms_within_3.5_Å_xyz": "In 1.52 -0.85 -1.04; In 1.48 0.89 1.11; In -1.80 0.54 -1.64; In -1.69 -0.50 1.81; O 0.03 1.20 -2.38; O -2.63 -0.52 -0.07; O 0.07 0.60 2.72; O -0.56 -2.30 1.89; O 1.85 2.48 -0.46; O 0.53 -2.00 -2.44; O 3.16 -0.48 0.67; O -2.22 1.54 1.93; Ga 0.63 2.91 -1.80", "trapped_electrons'_Kohn–Sham_level_eV": {"r²SCAN": -0.67, "HSE06": -1.25, "DD-PBE0": -2.19, "HISS": -1.71, "HSE06, relaxed": -1.33}, "formation_energy_eV": {"r²SCAN": 3.65, "HSE06": 3.37, "DD-PBE0": 3.45, "HISS": 3.79, "HSE06, relaxed": 3.36}, "a_lower_form_one_hop_away": {"hop": "the vacancy moves", "barrier_in_r²SCAN_eV": 0.56, "formation_energy_eV": {"r²SCAN": 3.51, "HSE06": 3.36, "DD-PBE0": 3.49, "HISS": 3.9, "HSE06, relaxed": 3.34}}}], "level_(+2/0)_from_the_conduction_edge_eV": {"r²SCAN": 0.29, "HSE06": 0.06, "DD-PBE0": -0.35, "HISS": -0.16, "HSE06, relaxed": 0.03}, "that_level_with_the_lower_forms_one_hop_away_eV": {"r²SCAN": 0.22, "HSE06": 0.06, "DD-PBE0": -0.33, "HISS": -0.11, "HSE06, relaxed": 0.01}, "stable_charge_at_the_conduction_edge,_before_any_hop": {"r²SCAN": "+2", "HSE06": "+2", "DD-PBE0": "0", "HISS": "0", "HSE06, relaxed": "+2"}, "those_methods_agree_on_it": false, "levels_with_every_charge_at_the_chosen_site_eV": {"(+2/0)": {"r²SCAN": -0.39, "HSE06": -0.62, "DD-PBE0": -1.08, "HISS": -0.93, "HSE06, relaxed": -0.65}, "(+2/+1)": {"r²SCAN": -0.36, "HSE06": -0.54, "DD-PBE0": -0.99, "HISS": -0.83, "HSE06, relaxed": -0.56}, "(+1/0)": {"r²SCAN": -0.42, "HSE06": -0.7, "DD-PBE0": -1.16, "HISS": -1.04, "HSE06, relaxed": -0.74}}, "correlation_energy_U_there,_the_second_electron's_level_less_the_first's_eV": {"r²SCAN": -0.06, "HSE06": -0.16, "DD-PBE0": -0.17, "HISS": -0.21, "HSE06, relaxed": -0.18}, "note_on_the_runs": "A run of rough relaxations has up to four, with the time of all and the steps of the longest.", "run_times": ["rough r²SCAN relaxations of a search, in our DFT code, 29 runs (167 to 168 atoms): 42 to 756 s each on 8 vCPUs (AMD EPYC).", "relaxations with a learned potential, and not DFT, 2 runs (167 atoms): 3 to 5 s each on one shared H100.", "r²SCAN relaxation and single point, in our DFT code, 5 runs (167 to 168 atoms): 212 to 412 s each on 8 vCPUs (AMD EPYC).", "single points in HSE06, DD-PBE0, HISS, with the search for lower states, in our DFT code, 5 runs (167 to 168 atoms): 45 to 157 s each on one H200.", "HSE06 relaxation and single point, in our DFT code, 5 runs (167 to 168 atoms): 22 to 60 s each on one H200.", "rough r²SCAN relaxations of a search, in our DFT code (167 atoms): 172 s on 4 vCPUs (AMD EPYC).", "the molecule O₂ in each method, in our DFT code (2 atoms): 229 s on 8 vCPUs (AMD EPYC).", "r²SCAN force constants by finite differences, in our DFT code (168 atoms): 270 s on 8 vCPUs (AMD EPYC).", "single points in r²SCAN, HSE06, DD-PBE0, HISS, with the search for lower states, in our DFT code (168 atoms): 132 s on one H200.", "single points in HSE06, with the search for lower states, in our DFT code (168 atoms): 52 s on one H200."]}